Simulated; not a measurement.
{"formula": "Cr2Mn5N2", "space_group": "C2/m", "property": "plasma frequency and Fermi velocity", "method": {"name": "r²SCAN", "program": "The DFT code and BoltzTraP2 26.3.1", "known_error": "In our tests on 28 metals, its plasma frequencies missed the measured ones by 13% in the median and were mostly too high, most of all in the magnets Fe and FeSn, at 1.7 and 2.6 times the measured."}, "notes": ["BoltzTraP2 interpolated the bands from 264 irreducible k-points. The sums over the Fermi surface are at 300 K, without spin–orbit coupling. The plasma frequency is Drude's, unscreened. All electrons are taken to have one mean free path λ, which isn't calculated. Correlations that make electrons heavier are left out.", "These are the figures of the magnetic order that is given, and can change much with that order.", "The remaining notes are on the crystal's structure and ground state.", "r²SCAN can give a metal moments that are too large, or that the real one lacks, and can choose the wrong order.", "r²SCAN's large moments on Mn made several metals' volumes over 5% too large in our tests."], "caution": "The crystal's structure or ground state is in some doubt; see the notes after the results.", "values": {"plasma_frequency_eV": 1.8, "rms_fermi_velocity_1e5_m_per_s": 1.66, "resistivity_times_mean_free_path_1e-16_ohm_m2": 28.1, "lowest_plasma_frequency_eV": 1.32, "highest_plasma_frequency_eV": 2.23, "resistivity_times_mean_free_path_along_best_axis_1e-16_ohm_m2": 19.6, "resistivity_times_mean_free_path_along_worst_axis_1e-16_ohm_m2": 42.5}, "structure": {"cell": {"a": 8.601, "b": 4.09, "c": 6.459, "beta": 103}, "sites": [["Cr", "4i", 0.443, 0, 0.2933], ["Mn", "2a", 0, 0, 0], ["Mn", "4i", 0.1359, 0, 0.4218], ["Mn", "4i", 0.2799, 0, 0.8393], ["N", "4i", 0.2203, 0, 0.1503]], "relaxed_in": "r²SCAN", "starting_structure": "a calculated one from the Alexandria database"}, "ground_state": {"method": "r²SCAN", "program": "dft", "energy_above_hull_meV_per_atom": 76, "magnetic_order": "antiferromagnetic", "kind_of_order_is_decided_in_this_method": false}, "notes_on_the_results": {"notes": ["The plasma frequency is 2.23 eV at 4° from a, 1.74 along b and 1.32 at 4° from the normal to the ab plane, with a root mean square of 1.80. On their own k-mesh, these sums have 0.55 states per eV and atom at the Fermi level.", "The resistivity times λ is 19.6 × 10⁻¹⁶ Ω m² at 5° from a, 31.3 along b and 42.5 at 5° from the normal to the ab plane, with a harmonic mean of 28.1.", "The remaining notes are on the crystal's structure and ground state.", "The magnetic order is undecided, since the lowest states are too close to rank with confidence."]}, "run_times": {"this_property": ["r²SCAN single point with band energies, 3 runs (18 atoms, 392 k-points, spin-polarised): from 23 s (bands at 111 k-points) to 81 s (bands at 320 k-points) on 16 vCPUs, summing to 2.5 min.", "BoltzTraP2, band interpolation and Boltzmann transport, 2 runs (18 atoms, 14 bands): 5 s (111 irreducible k-points) and 5 s (264 irreducible k-points) on 4 vCPUs (AMD EPYC).", "Together these used 41 vCPU-minutes."]}}